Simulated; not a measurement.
{"formula": "Nb5GaSb2", "space_group": "I4/mcm", "property": "surface energy and work function", "of": {"face": "(1 1 0)", "terminations": ["2 Nb, with Sb at 0.97 Å beneath it as cut", "Nb2Sb2, with 2 Nb at 1.56 Å beneath it as cut"]}, "method": {"name": "r²SCAN on a slab", "program": "dft", "known_error": "In our r²SCAN tests, work functions were 0.2 eV too low on average and up to 0.7 (37 faces of 16 crystals), and five elements' mean surface energies within 21% of measurement; compounds' are untested."}, "notes": ["The surface stress is rough: in our test on one face of a metal, it went from 0.8 to 1.9 N/m with the mesh and the thickness.", "The cut breaks 25.6 Nb–Nb (3.11 to 3.33 Å) and 25.6 Nb–Sb (2.80 to 3.04 Å) bonds per nm², for the two new faces together.", "The slab's two sides differ, so its energy and stress are their means, and any pair of numbers is in the order of the terminations.", "The slab is bare and stoichiometric. A learned potential (PET-OMat) chose its cut and starting positions, from which r²SCAN relaxed it, with its middle held. A reconstruction may have been missed, and no other thickness was tried.", "The values leave out spin–orbit coupling."], "values": {"mean_surface_energy_J_per_m2": 1.85, "work_function_eV": [3.93, 4.08], "mean_tensile_surface_stress_averaged_over_directions_N_per_m": 3.0, "outer_atoms_move_out_from_slab_middle_A": [{"Nb": -0.18}, {"Nb": -0.25, "Sb": 0.17}]}, "structure": {"cell": {"a": 10.588, "c": 5.213}, "sites": [["Nb", "4b", 0, 0.5, 0.25], ["Nb", "16k", 0.0722, 0.2199, 0], ["Ga", "4a", 0, 0, 0.25], ["Sb", "8h", 0.1685, 0.6685, 0]], "relaxed_in": "r²SCAN", "starting_structure": "a calculated one from the Materials Cloud three-dimensional crystals database, as copied in the data set Massive Atomic Diversity", "slab": {"atoms": 32, "thickness_A": 15.0, "surface_cell": {"a": 5.21, "b": 7.93, "gamma": 70.8}}}, "ground_state": {"method": "r²SCAN", "program": "dft", "energy_above_hull_meV_per_atom": 9, "magnetic_order": "none"}, "notes_on_the_results": {"notes": ["Another cut of this face gives 1.88 J/m², as the mean of its two sides."]}, "run_times": {"this_property": ["The learned potential PET-OMat, first guess at the structure, which DFT may not use (16 atoms): 9 s on 4 vCPUs (AMD EPYC).", "The learned potential PET-OMat, screening and relaxations of candidate slabs, 3 runs (at most 112 atoms): from 60 s (1 face) to 3.3 min (12 faces) on 16 vCPUs (AMD EPYC), summing to 5.7 min.", "r²SCAN relaxation in a fixed cell, 4 runs (cell with vacuum): from 35 s (32 atoms, 28 k-points, 6 steps) to 69 s (48 atoms, 25 k-points, 7 steps) on 16 vCPUs (AMD EPYC), summing to 3.3 min.", "r²SCAN single point, 7 runs: from 38 s (16 atoms, 686 k-points) to 86 s (16 atoms, 858 k-points) on 16 vCPUs (AMD EPYC), summing to 6.9 min.", "Together these used 4.2 vCPU-hours.", "These runs were for 4 cuts of its faces together."]}}